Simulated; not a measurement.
{"formula": "CaUBr6", "space_group": "C2/c", "property": "refractive index and optical absorption", "method": {"name": "r²SCAN+rVV10 by independent particles, moved to HSE06's gap, without excitons, local fields, phonons or spin–orbit coupling", "program": "dft", "known_error": "We have no test on magnets, and in our tests on 54 other crystals with direct gaps over 1.2 eV, it missed the refractive index measured below the gap by 3% on average."}, "notes": ["Spin–orbit coupling, which is left out, splits a partly filled f shell, and may change the gap and this spectrum markedly.", "The onsets share the error of HSE06's gap. We have no test on such magnets, and in our tests on four magnetic dioxides of actinides HSE06 missed the measured gap by 0.3 eV on average.", "Coordinates of k are in the reciprocal axes of the conventional cell.", "The remaining notes are on the crystal's structure and ground state.", "A partly filled 5f shell has several states in r²SCAN, and a calculation can end in one that is up to 0.1 eV per atom above the lowest, with another gap and another ranking of the magnetic orders.", "The ground state's moments on uranium are the spins alone, without the orbital moments that spin–orbit coupling brings. The real moments on uranium, and their order, may be quite different, or they may vanish.", "r²SCAN puts the filled 5f levels of uranium too high and the empty ones too low, so the real gap may be much wider than r²SCAN's, as it was by 1.5 to 2 eV in our tests of three dioxides.", "With spin–orbit coupling a gap in r²SCAN+rVV10 is usually too narrow, so it needn't be nearer the real one than the gap without.", "r²SCAN+rVV10 can choose the wrong magnetic order, or give one to a crystal that really has none."], "caution": "Some of these results are doubtful; see the notes after them.", "structure": {"cell": {"a": 7.174, "b": 12.389, "c": 12.951, "beta": 100.66}, "sites": [["Ca", "4e", 0, 0.0835, 0.25], ["U", "4e", 0, 0.4165, 0.25], ["Br", "8f", 0.1067, 0.2556, 0.1222], ["Br", "8f", 0.1233, 0.425, 0.6259], ["Br", "8f", 0.1393, 0.0791, 0.6242]], "relaxed_in": "r²SCAN+rVV10", "starting_structure": "a guess, made by putting other elements into another crystal's structure, and relaxing or resizing it with learned potentials"}, "values": {"refractive_index_at_long_wavelengths": 1.79, "electronic_permittivity": 3.22, "refractive_index_at_589_nm": 1.83, "refractive_index_at_589_nm_by_polarisation": {"perpendicular to the ab plane": 1.81, "along a": 1.84, "along b": 1.84}, "birefringence_at_long_wavelengths": 0.025, "birefringence_at_589_nm": 0.028, "abbe_number": 29, "onset_of_direct_absorption_at_1_per_μm_eV": 3.09, "onset_above_band_gap_eV": 0.05, "onset_of_direct_absorption_at_10_per_μm_eV": 4.75, "direct_absorption_at_589_nm_per_μm": 0, "efficiency_of_an_ideal_solar_cell_0.5_μm_thick_by_direct_absorption_percent": 1.4}, "ground_state": {"method": "r²SCAN+rVV10", "program": "dft", "energy_above_hull_meV_per_atom": 13, "magnetic_order": "ferromagnetic", "kind_of_order_is_decided_in_this_method": false}, "notes_on_the_results": {"notes": ["Every transition is moved up by 2.02 eV, which makes the least direct gap 3.07 eV, as in HSE06. The band gap in HSE06 is 3.04 eV, and without phonons nothing is absorbed between the two.", "The transition across r²SCAN+rVV10's least direct gap, at a point near k = (0.25, 1, −0.25), is forbidden or nearly so: its Kane energy 2|p|²/m is under 0.01 eV. No transition at that point up to 3.0 eV higher has a mean Kane energy of 1 eV.", "Some polarisation reaches 1 per μm at 3.07 eV, and each has done so by 4.34 eV. But they don't all reach it at once until 4.64 eV.", "Up to 10 eV, the mean ε₂, smoothed by 0.1 eV, has peaks of 0.69 at 4.8 eV, 1.9 at 5.6 eV and 4.4 at 7.9 eV.", "Sunlight (AM1.5G) offers 1.7 mA/cm² above the band gap of 3.04 eV, of which a film 500 nm thick on a mirror, with no reflection at its front, absorbs 0.6. With only the radiative loss of a perfect absorber with that gap, a film's efficiency would be 1.4%. That is as uncertain as the absorption near the edge.", "The shift exceeds the gap that it corrects, so the strength of the absorption near the edge is uncertain. Where that absorption is strong, the index is uncertain too, even at long wavelengths. In a magnet one shift for all transitions is crude, and those within an ion's own shell, which colour many such crystals, are missing. Local fields would lower the index and the absorption most for light polarised perpendicular to its layers. In our tests on four layered semiconductors, that index less the one within the layers was 0.2 to 0.6 too high, so a large birefringence may be half the real one, and a small one many times too small or of the wrong sign. With uranium, spin–orbit coupling could lower the edge by anything from almost nothing to about 1.2 eV, and no value from this spectrum is corrected for that. If p, d or f levels of uranium form a band edge, spin–orbit coupling mixes them, which can brighten a weak or forbidden transition, though not one that parity forbids, and can shrink the spread between polarisations. r²SCAN+rVV10 misplaces the f levels of uranium, so the transitions from or to them are unreliable.", "The remaining notes are on the crystal's structure and ground state.", "The magnetic order is undecided, since the lowest states are too close to rank with confidence."]}, "run_times": {"this_property": ["HSE06 single point with band energies, 2 runs (16 atoms, 12 k-points, bands at 7 k-points, spin-polarised): 8.2 to 14 min each on 16 vCPUs (AMD EPYC).", "PBEsol+U single point, 2 runs (16 atoms, 9 k-points, spin-polarised): 10 to 13 s each on 4 vCPUs (AMD EPYC).", "PBEsol+U search for the lowest filling of the orbitals (16 atoms, 9 k-points, spin-polarised, light settings): 5.3 min on 4 vCPUs (Intel Xeon).", "r²SCAN+rVV10 single point with independent-particle optics, 2 runs (16 atoms, 75 k-points, spin-polarised): 90 s (1 k-point for the optics, 61 empty bands) and 13 min (130 empty bands, k·p interpolation between the k-points) on 16 vCPUs (AMD EPYC).", "Together these used 10 vCPU-hours."]}}